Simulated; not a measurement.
{"formula": "MnWO4", "space_group": "P2/c", "property": "the electronic and static permittivities, Born charges and optical vibrations at Γ", "method": {"name": "the dielectric response, starting from the crystal as relaxed in HSE06", "program": "our DFT code", "run_in": "HSE06", "as_run": ["Our DFT code calculated the response to a field and the vibrations at Γ by perturbation theory in HSE06, for the relaxed crystal, in its magnetic order. The force constants come from a coarser k-mesh than usual, on which soft polar vibrations come out too soft."], "by_quantity": ["birefringence: HSE06, of the electrons alone, at long wavelengths; in size", "refractive index: HSE06, of the electrons alone, at long wavelengths"], "in_general": "Perturbation theory gives the electronic permittivity and, except in most magnets, the Born charges. Where it can't take the ground state's functional, another stands in. Harmonic vibrations give the ions' part. Against measurements, r²SCAN's electronic permittivity was typically 5% off (HSE06's 2%), at worst 31% high or 66% low, and the top frequency 3%. Across 120 crystals, r²SCAN's static permittivity was typically 4% off below 20, and 21% above. Our DFT code gives the electrons' response and force constants. A repeat uses VASP. Our own scripts take slopes where runs give only forces or Berry phases, impose symmetry and sum rules, find the modes, and apply Gonze and Lee's formulas."}, "notes": ["Our DFT code calculated the response to a field and the vibrations at Γ by perturbation theory in HSE06, for the relaxed crystal, in its magnetic order. The force constants come from a coarser k-mesh than usual, on which soft polar vibrations come out too soft."], "values": {"electronic_permittivity": 4.6, "static_permittivity": 15.6, "refractive_index": 2.144, "birefringence": 0.144, "lowest_optical_vibration_at_Γ_in_cm⁻¹": 86, "highest_vibration_at_Γ_without_the_longitudinal_shift_in_cm⁻¹": 903, "highest_vibration_at_Γ_with_the_longitudinal_shift_in_cm⁻¹": 912}, "structure": {"cell": {"a": 4.825, "b": 5.789, "c": 4.981, "beta": 91.14}, "sites": [["Mn", "2e", 0, 0.1846, 0.25], ["W", "2f", 0.5, 0.6793, 0.25], ["O", "4g", 0.2496, 0.129, 0.6056], ["O", "4g", 0.291, 0.3971, 0.0572]], "relaxed_in": "HSE06", "starting_structure": "a measured one from the Crystallography Open Database"}, "notes_on_the_results": {"notes": ["Electronic permittivity ε∞, with the ions held: 4.31 along b, and from 4.57 to 4.92 in the plane of a and c, with a mean of 4.60. Well below the gap and above the vibrations, the mean gives a refractive index of 2.144, and the birefringence is 0.144.", "Born charges in e, as means over directions: Mn +2.82 (principal values +2.57, +2.61 and +3.30), W +6.16 (principal values +5.34, +5.77 and +7.36), O1 −2.15 (principal values −4.07, −1.41 and −0.96), O2 −2.35 (principal values −3.80, −2.25 and −1.00).", "Static permittivity, with the ions free and the cell held: 13.1 along b, and from 15.2 to 18.7 in the plane of a and c, with a mean of 15.6. Of the 11.0 that the ions add to the mean, 2.57 comes from the vibration at 267 cm⁻¹ (kinetic energy 78% O and 20% Mn), 1.44 from that at 160 cm⁻¹ (81% Mn and 14% W) and 1.32 from that at 190 cm⁻¹ (76% Mn, 14% O and 10% W). The lowest vibration that adds 0.1 or more is at 145 cm⁻¹ (47% O and 44% Mn), and adds 1.18. The polar vibrations' mean frequency, weighted by what each adds and taken over inverse squares, is 225 cm⁻¹.", "Optical vibrations at Γ, without the longitudinal shift, run from 86 to 903 cm⁻¹, and number 33. The lowest one's kinetic energy is 81% W and 12% Mn, and the highest one's 96% O. With the field that a long polar wave brings, the highest frequency in any direction is 912 cm⁻¹."]}, "run_times": {"this_calculation": ["Our DFT code, HSE06 DFPT Γ-point phonons with their ground state (24 atoms, 18 k-points, spin-polarised): 58 min on 32 vCPUs (Intel Xeon).", "Our DFT code, HSE06 single point (24 atoms, 18 k-points, spin-polarised): 8.2 min on 16 vCPUs (Intel Xeon).", "Our DFT code, HSE06 DFPT permittivity and Born charges with their ground state (24 atoms, 18 k-points, spin-polarised): 20 min on 32 vCPUs (Intel Xeon).", "Together these used 44 vCPU-hours."]}}